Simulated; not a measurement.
{"formula": "W2MoTe4Se2", "space_group": "P3m1", "property": "orbital make-up of the electronic states", "method": {"name": "r²SCAN+rVV10, with Löwdin's projections of the states", "program": "our DFT code", "known_error": "In our tests on 61 crystals, our DFT code and VASP agreed within 0.05 eV on a centre and 1 point on a share nine times in ten, but another choice of orbitals often changes a share by 10 to 60% of itself, and typically moves a centre by 0.1 eV, or by 0.3 for an early metal's d and 0.7 for a metal's p."}, "notes": ["Our DFT code projects the states on free atoms' orbitals, made orthogonal by Löwdin's method, and our own script averages over energy, so counts and shares are approximate.", "A shell's centre is the mean energy of the middle 80% of its filled states, over all its element's atoms, and its marks are the means around their 10% and 90% points. Its count includes its share of the bonds, so a formally empty shell has one too.", "Energies are from the valence-band top, and states are counted down to −17 eV. A shell may have gaps between its marks, so its centre is a mean and needn't be a level. Weight in a distant band can pull a mark far out, and the centre too.", "The shares of the highest filled and the lowest empty state are means over any states that are degenerate with them. Those within 0.3 eV can differ, since a flatter band nearby can outweigh that state.", "The rest of the states lies in shells that aren't named, such as most elements' outer s, or in no orbital, as between the atoms. Most metals' empty p shells aren't projected on, so their neighbours' counts and shares take in part of that weight.", "These states are calculated without spin–orbit coupling, which would split Se 4p, Te 5p and W 5d, and could mix or swap the make-up of the band edges.", "The remaining notes are on the crystal's structure and ground state.", "The ground state's two gaps alone don't show whether spin–orbit coupling has inverted the bands.", "With spin–orbit coupling a gap in r²SCAN+rVV10 is usually too narrow, unless the bands are inverted, so it needn't be nearer the real one than the gap without."], "caution": "The crystal's structure or ground state is in some doubt; see the notes after the results.", "structure": {"cell": {"a": 3.451, "c": 21.482}, "sites": [["W", "1a", 0, 0, 0], ["W", "1a", 0, 0, 0.3481], ["Mo", "1b", "1/3", "2/3", 0.6654], ["Te", "1a", 0, 0, 0.5803], ["Te", "1a", 0, 0, 0.7505], ["Te", "1b", "1/3", "2/3", 0.0854], ["Te", "1b", "1/3", "2/3", 0.9146], ["Se", "1b", "1/3", "2/3", 0.2729], ["Se", "1b", "1/3", "2/3", 0.4233]], "relaxed_in": "r²SCAN+rVV10", "starting_structure": "a calculated one from the Alexandria database"}, "values": {"filled_shells": {"W 5d": {"electrons_per_atom": 5.1, "centre_eV": -2.9, "lower_mark_eV": -7.3, "upper_mark_eV": -0.7}, "Mo 4d": {"electrons_per_atom": 5.5, "centre_eV": -2.37, "lower_mark_eV": -6.3, "upper_mark_eV": -0.6}, "Te 5s": {"electrons_per_atom": 1.8, "centre_eV": -11.39, "lower_mark_eV": -12.8, "upper_mark_eV": -6.5}, "Te 5p": {"electrons_per_atom": 4.1, "centre_eV": -3.24, "lower_mark_eV": -5.7, "upper_mark_eV": -0.9}, "Se 4p": {"electrons_per_atom": 4.3, "centre_eV": -3.98, "lower_mark_eV": -6.2, "upper_mark_eV": -2.0}}, "shares_within_0.3_eV_of_the_valence_band_top_percent": {"W 5d": 45, "Mo 4d": 27, "Te 5p": 21, "Se 4p": 1, "the rest": 5}, "shares_within_0.3_eV_of_the_conduction_band_bottom_percent": {"W 5d": 85, "Se 4p": 6, "the rest": 9}, "shares_of_the_highest_filled_state_percent": {"W 5d": 70, "Te 5p": 16, "Mo 4d": 10, "the rest": 4}, "shares_of_the_lowest_empty_state_percent": {"W 5d": 85, "Se 4p": 4, "the rest": 11}}, "ground_state": {"method": "r²SCAN+rVV10", "program": "our DFT code", "energy_above_hull_meV_per_atom": 52, "magnetic_order": "none"}, "notes_on_the_results": {"notes": ["The remaining notes are on the crystal's structure and ground state.", "In r²SCAN+rVV10, a gap as narrow as this crystal's is often half the real one, or less."]}, "run_times": {"this_property": ["Our DFT code, r²SCAN+rVV10 single point with density of states (9 atoms, 300 k-points, 1,083-point k-mesh for the density of states): 27 s on 16 vCPUs (AMD EPYC)."]}}